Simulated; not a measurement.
{"formula": "Ag2Ga2Se3S", "space_group": "C2", "property": "point defect", "of": {"defect": "S vacancy"}, "method": {"name": "DD-RSH-CAM supercell at one k-point, with the atoms held where r²SCAN left them after a search in PBEsol, and corrected for its size", "program": "VASP 6.6.1, with our DFT code for the band gap and the permittivities, and pydefect 0.10.1 for the correction", "known_error": "Seven anion vacancies' levels were 0.2 eV from measured ones on average."}, "notes": ["Charges from +2 to −2 were calculated, in a supercell of 48 atoms whose images lie 10.9 Å apart. There, at one mean-value k-point, away from Γ, VASP relaxed 13 defect structures with PBEsol, and then, with r²SCAN, the best at each charge that the defect held. A relaxation stops, often at its first step in the second functional, once it is predicted to gain under 4 meV more in the first or 8 meV in the second, and that gain is counted. One that runs out of steps may have up to 50 meV left. The size correction (after Kumagai and Oba) uses a static permittivity of 10.1 to 10.4 by axis.", "Only the nearest neighbours are listed, so longer bonds may be left out.", "The remaining notes are on the crystal's structure and ground state.", "r²SCAN puts Cu's and Ag's filled d levels too high, so such a compound's gap is typically 0.6 to 1.1 eV too narrow, and can close."], "caution": "Some of these results are doubtful; see the notes after them.", "values": {"host_band_gap_eV": 2.11, "stable_charges": [2, 0, -1, -2], "transition_levels": [{"charges": "+2/0", "above_valence_band_eV": 0.87, "below_conduction_band_eV": 1.24}, {"charges": "0/-1", "above_valence_band_eV": 1.81, "below_conduction_band_eV": 0.3}, {"charges": "-1/-2", "above_valence_band_eV": 2.09, "below_conduction_band_eV": 0.02}]}, "structure": {"cell": {"a": 12.29, "b": 6.011, "c": 5.883, "beta": 118.43}, "sites": [["Ag", "4c", 0.1139, 0, 0.8276], ["Ga", "4c", 0.1246, 0.4961, 0.3764], ["Se", "2a", 0, 0.7206, 0], ["Se", "4c", 0.2429, 0.2359, 0.2699], ["S", "2b", 0, 0.3002, 0.5]], "relaxed_in": "r²SCAN", "starting_structure": "a calculated one from the Materials Project"}, "ground_state": {"method": "r²SCAN", "program": "our DFT code", "energy_above_hull_meV_per_atom": 2, "magnetic_order": "none"}, "notes_on_the_results": {"notes": ["VASP then ran DD-RSH-CAM on five of the defect's structures and on the perfect cell, with the atoms held. Those are the states that were stable in r²SCAN or might become so, and the hybrid hasn't tested any other charge. The valence-band top is the perfect cell's highest level, moved by r²SCAN's step from its k-point to the true top, and the gap of 2.1 eV is DD-RSH-CAM's by our DFT code. DD-RSH-CAM's share of exact exchange falls from 100% at short range to 14% at long range, which is the inverse of the crystal's electronic permittivity, and is half way between at 0.4 Å.", "As the Fermi level rises through the gap, the defect's charge goes from +2 to 0, then −1, then −2. (+2/0) lies 0.87 eV above the valence-band top and 1.24 eV below the conduction-band bottom. It takes more than one electron at once (negative U), and there the charge +1 lies 0.97 eV higher. (0/−1) lies 1.81 eV above the valence-band top and 0.30 eV below the conduction-band bottom. (−1/−2) lies 2.09 eV above the valence-band top and 0.02 eV below the conduction-band bottom.", "Counting from the valence-band top, the study from r²SCAN's energies, in HSE06's gap of 1.6 eV, has (+2/0) at 0.52 eV; (0/−1) at 1.44 eV. That puts (+2/0) 1.12 eV and (0/−1) 0.21 eV below HSE06's conduction-band bottom.", "At a charge of +2, its 2 nearest Ga (at first 2.31 Å away) move about 0.85 Å outwards, and its 2 nearest Ag (at first 2.52 Å away) move about 0.85 Å outwards. At a charge of 0, one Ag atom nearby moves 1.1 Å towards the site, and then has 1 Ag at 2.72 Å, 2 Se at 2.74 to 2.90 Å and 2 Ga at 2.83 to 2.88 Å, while one other Ag atom moves 1.0 Å towards the site. At a charge of −1, with one unpaired electron and 63% of the atoms' spin on two Ga and two Se, one Ag atom nearby moves 1.0 Å towards the site, and then has 1 Ag at 2.72 Å, 2 Ga at 2.74 to 2.87 Å and 2 Se at 2.75 to 2.93 Å, while one other Ag atom moves 1.0 Å towards the site. At a charge of −2, one Ag atom nearby moves 1.0 Å towards the site, and then has 2 Ga at 2.65 to 2.88 Å, 1 Ag at 2.73 Å and 2 Se at 2.74 to 2.98 Å, while one other Ag atom moves 1.0 Å towards the site.", "That near the conduction-band bottom, and at so high a charge, (−1/−2) may not lie in the gap at all, given the error of the correction for the cell's size."]}, "run_times": {"this_property": ["Our DFT code, r²SCAN DFPT permittivity and Born charges with their ground state (8 atoms, 135 k-points, 594-point k-mesh for the density and further k-points of its own for the field's response): 3.6 min on 16 vCPUs (AMD EPYC).", "Our DFT code, RPA@r²SCAN dielectric matrix at one q-point with its ground state (8 atoms, 4 k-points, 797 empty bands, 150 eV screening cutoff): 16 s on 16 vCPUs (AMD EPYC).", "Our DFT code, DD-RSH-CAM single point (8 atoms, 75 k-points): 1.8 min on 16 vCPUs (AMD EPYC).", "Our DFT code, DD-RSH-CAM's screened stand-in single point with band energies (8 atoms, 75 k-points, bands at 1 k-point): 1.8 min on 16 vCPUs (AMD EPYC).", "Our DFT code, r²SCAN single point (8 atoms, 60 k-points): 11 s on 4 vCPUs (AMD EPYC).", "Our DFT code, HSE06 single point with band energies (8 atoms, 75 k-points, bands at 1 k-point): 1.7 min on 16 vCPUs (AMD EPYC).", "Our DFT code, r²SCAN single point with band energies (8 atoms, 5×5×5 k-mesh, bands at 4 k-points): 20 s on 4 vCPUs (AMD EPYC).", "Our DFT code, r²SCAN DFPT Γ-point phonons, permittivity and Born charges with their ground state (8 atoms, 135 k-points, 594-point k-mesh for the density and further k-points of its own for the field's response): 5.2 min on 16 vCPUs (AMD EPYC).", "pydefect, finite-size charge corrections, 21 runs: 2 to 3 s each on 4 vCPUs, summing to 48 s.", "Its runs, timed or not, include those on the perfect crystal, and the semilocal search for the defect's structures."]}}